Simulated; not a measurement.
{"formula": "NaSr2OsO6", "space_group": "P2_1/c", "property": "band gap", "method": {"name": "HSE06, without phonons or spin–orbit coupling", "program": "dft", "known_error": "In our one test on a magnet of a 4d or 5d metal HSE06's gap was about 2 eV wider than the measured one, and in 44 magnetic insulators of 3d metals it missed by 0.7 eV on average."}, "notes": ["The least direct gap is taken within one spin.", "HSE06 with spin–orbit coupling isn't set up here for magnets.", "Spin–orbit coupling, which is left out, may change this gap.", "An atomic sphere holds only a third to three quarters of a 4d or 5d ion's spin.", "Coordinates of k are in the reciprocal axes of the conventional cell.", "The remaining notes are on the crystal's structure and ground state.", "Without a U, r²SCAN can turn an insulating oxide or halide with moments into a metal.", "The magnetic orders were compared without spin–orbit coupling, which is strong on Os, and can change which is lowest.", "r²SCAN can give a metal moments that are too large, or that the real one lacks, and can choose the wrong order."], "caution": "Some of these results are doubtful; see the notes after them.", "values": {"band_gap_eV": 1.1, "gap_type": "indirect", "valence_top_at": "zone-boundary point k = (0.5, 0, −1)", "conduction_bottom_at": "Γ", "least_direct_gap_eV": 1.2, "least_direct_gap_at": "Γ", "band_gap_with_spin_orbit_eV": null, "sizes_of_the_largest_moments_within_atomic_spheres_μB": {"Os": 0.43}}, "structure": {"cell": {"a": 5.665, "b": 5.828, "c": 9.935, "beta": 125.24}, "sites": [["Na", "2a", 0, 0, 0], ["Sr", "4e", 0.2567, 0.0521, 0.7462], ["Os", "2d", 0.5, 0, 0.5], ["O", "4e", 0.1967, 0.0221, 0.273], ["O", "4e", 0.2635, 0.6801, 0.0371], ["O", "4e", 0.3697, 0.2347, 0.042]], "relaxed_in": "r²SCAN", "starting_structure": "a calculated one from the Open Quantum Materials Database"}, "ground_state": {"method": "r²SCAN", "program": "dft", "energy_above_hull_meV_per_atom": 0, "band_gap_eV": 0.0, "band_gap_with_spin_orbit_eV": 0.0, "magnetic_order": "ferromagnetic"}, "notes_on_the_results": {"notes": ["Both edges belong to the majority spin.", "HSE06 can hold up moments and open a false gap in a compound of a 4d or 5d metal that is really a metal, as many ruthenates and molybdates are.", "The structure was relaxed as a metal's, since r²SCAN leaves it no gap.", "The remaining notes are on the crystal's structure and ground state.", "Learned potentials relaxed some other structures of this formula and put them higher, and DFT didn't calculate them, so one may still be lower."]}, "run_times": {"this_property": ["HSE06 single point with band energies, 2 runs (20 atoms, 60 k-points, spin-polarised): 90 s (bands at 5 k-points) and 2.9 min (bands at 8 k-points) on 16 vCPUs (AMD EPYC)."]}}